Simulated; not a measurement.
{"formula": "Rb2Zn3GeP4", "space_group": "C222", "property": "orbital make-up of the electronic states", "method": {"name": "r²SCAN, with Löwdin's projections of the states", "program": "our DFT code", "known_error": "In our tests on 61 crystals, our DFT code and VASP agreed within 0.05 eV on a centre and 1 point on a share nine times in ten, but another choice of orbitals often changes a share by 10 to 60% of itself, and typically moves a centre by 0.1 eV, or by 0.3 for an early metal's d and 0.7 for a metal's p."}, "notes": ["Our DFT code projects the states on free atoms' orbitals, made orthogonal by Löwdin's method, and our own script averages over energy, so counts and shares are approximate.", "A shell's centre is the mean energy of the middle 80% of its filled states, over all its element's atoms, and its marks are the means around their 10% and 90% points. Its count includes its share of the bonds, so a formally empty shell has one too.", "In our tests against measurement (in arXiv:1505.05245 and arXiv:2007.11150), r²SCAN put the d states of Zn and Cd 1.6 to 3.2 eV too high.", "Energies are from the valence-band top, and states are counted down to −17 eV. A shell may have gaps between its marks, so its centre is a mean and needn't be a level. Weight in a distant band can pull a mark far out, and the centre too.", "The shares of the highest filled and the lowest empty state are means over any states that are degenerate with them. Those within 0.3 eV can differ, since a flatter band nearby can outweigh that state.", "These states are calculated without spin–orbit coupling, which would split Rb 4p."], "caution": "Some of these results are doubtful; see the notes after them.", "values": {"filled_shells": {"Rb 4p": {"electrons_per_atom": 6.0, "centre_eV": -11.67, "lower_mark_eV": -11.9, "upper_mark_eV": -11.4}, "Zn 3d": {"electrons_per_atom": 10.0, "centre_eV": -7.14, "lower_mark_eV": -7.6, "upper_mark_eV": -6.6}, "Ge 4s": {"electrons_per_atom": 1.3, "centre_eV": -9.95, "lower_mark_eV": -13.0, "upper_mark_eV": -5.9}, "Ge 4p": {"electrons_per_atom": 2.5, "centre_eV": null, "lower_mark_eV": null, "upper_mark_eV": -2.4}, "P 3p": {"electrons_per_atom": 4.4, "centre_eV": -2.43, "lower_mark_eV": -6.0, "upper_mark_eV": -0.6}}, "shares_within_0.3_eV_of_the_valence_band_top_percent": {"P 3p": 92, "Zn 3d": 4, "the rest": 4}, "shares_within_0.3_eV_of_the_conduction_band_bottom_percent": {"P 3p": 22, "Ge 4s": 21, "Ge 4p": 1, "Zn 3d": 1, "the rest": 55}, "shares_of_the_highest_filled_state_percent": {"P 3p": 93, "Zn 3d": 4, "the rest": 3}, "shares_of_the_lowest_empty_state_percent": {"Ge 4s": 22, "P 3p": 17, "Zn 3d": 1, "the rest": 59}}, "structure": {"cell": {"a": 5.648, "b": 14.449, "c": 5.642}, "sites": [["Rb", "4k", 0.25, 0.25, 0.2477], ["Zn", "2a", 0, 0, 0], ["Zn", "2b", 0, 0.5, 0], ["Zn", "2c", 0.5, 0, 0.5], ["Ge", "2d", 0, 0, 0.5], ["P", "8l", 0.2396, 0.0985, 0.7395]], "relaxed_in": "r²SCAN", "starting_structure": "a calculated one, made by putting other elements into a structure from the Materials Project or the Crystallography Open Database and relaxing it with the learned potential PET-OMat"}, "ground_state": {"method": "r²SCAN", "program": "our DFT code", "energy_above_hull_meV_per_atom": 40, "magnetic_order": "none"}, "notes_on_the_results": {"notes": ["Part of Ge 4p lies far down, among the s bands, which pull its lower mark down to −10.8 eV, and can pull its centre too, which comes out at −5.91 eV, so neither is given as a value.", "The highest energy at which Rb 4p holds most of the states is −11.42 eV, and the next band begins 0.25 eV above that.", "The rest of the states lies in shells that aren't named, such as most elements' outer s, or in no orbital, as between the atoms. At the conduction-band bottom it is so large that the named shells are a poor description. Most metals' empty p shells aren't projected on, so their neighbours' counts and shares take in part of that weight.", "The remaining notes are on the crystal's structure and ground state.", "In r²SCAN, a gap as narrow as this crystal's is often half the real one, or less."]}, "run_times": {"this_property": ["Our DFT code, r²SCAN single point with density of states (10 atoms, 180 k-points, 1,210-point k-mesh for the density of states): 80 s on 16 vCPUs (Intel Xeon)."]}}